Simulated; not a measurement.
{"formula": "CrNi2Pt8", "space_group": "C2/m", "property": "Bader charges", "method": {"name": "r²SCAN, with Bader's analysis of the density", "program": "our DFT code", "known_error": "In our tests on over 100 crystals, our DFT code's and VASP's mean charges of an element differed by 0.01 e in the median, and by about 0.3 e at most, in perchlorates, where our DFT code's match a calculation with all the electrons."}, "notes": ["Sites are numbered by element in the order of the structure's list, and are given only where an element's atoms differ by 0.05 e or more.", "A Bader charge is not an oxidation state: in a salt it's usually smaller, and in an alloy it also counts how the atoms share the space.", "Our own script averages the atoms' charges, and gives any maximum of the density on a bond between two like atoms of a non-metal or metalloid to those atoms.", "Electrons between the atoms, as in an electride, count as an atom's unless the density has a maximum there.", "The values leave out spin–orbit coupling.", "The remaining notes are on the crystal's structure and ground state.", "r²SCAN puts the magnetic metals Cr, Fe and Co too low in energy beside many of their compounds, so one that has been made can seem unstable, most of all where that element is among its competing phases.", "r²SCAN can give a metal moments that are too large, or that the real one lacks, and can choose the wrong order."], "values": {"mean_charges_e": {"Cr": 1.19, "Ni": 0.51, "Pt": -0.28}, "charges_of_unlike_sites_e": {"Pt1": -0.27, "Pt2": -0.25, "Pt3": -0.31, "Pt4": -0.27}, "mean_basin_volumes_Å3": {"Cr": 9.4, "Ni": 10.0, "Pt": 16.2}}, "structure": {"cell": {"a": 13.86, "b": 3.896, "c": 6.139, "beta": 106.58}, "sites": [["Cr", "2a", 0, 0, 0], ["Ni", "4i", 0.2734, 0, 0.3633], ["Pt", "4i", 0.0967, 0, 0.4549], ["Pt", "4i", 0.1816, 0, 0.922], ["Pt", "4i", 0.3583, 0, 0.802], ["Pt", "4i", 0.4527, 0, 0.27]], "relaxed_in": "r²SCAN", "starting_structure": "a calculated one from the Alexandria database"}, "ground_state": {"method": "r²SCAN", "program": "our DFT code", "energy_above_hull_meV_per_atom": 32, "magnetic_order": "ferrimagnetic"}, "run_times": {"this_property": ["Our DFT code, r²SCAN single point with Bader charges (11 atoms, 640 k-points, spin-polarised): 1.9 min on 16 vCPUs (AMD EPYC)."]}}